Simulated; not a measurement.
{"series": "Ti through openings in monolayer 1H-WS₂", "what_changes": "the opening", "about": "These values are gathered from the members' own records, and the series may have further members that aren't given here. A pair of members is compared in the methods that have both. The methods disagree on it if two put it in opposite orders, each by more than any stated margin, and it's otherwise too close to tell if one is within that margin. Signs are counted likewise. A percentage is null where the mean size is within the margin. Agreement between methods doesn't show that they're right.", "quantities": [{"quantity": "the barrier for one neutral atom to pass through, from where it lands on the upper face (0 where it falls into the opening; a low one can hide a deep trap, as it leaves out the energy to get away), in eV", "methods_and_checks": ["Plane-wave PAW DFT in our DFT code, on a neutral, free-standing sheet. r²SCAN+rVV10 (in TaS₂ and NbS₂, rev-vdW-DF2) relaxed the minima and paths, which the learned potential PET-MAD-S 1.6 proposed, and the other functionals are single points at its structures. The barriers are unchecked, as we found no measured one for a metal's passage through a known opening. Against related measurements, mostly on supported sheets or bulk crystals, r²SCAN+rVV10 missed two of our marks. Taking a top under the free atom's energy plus 0.3 eV as passable, it gave 4 of 5 reported outcomes (3 of them inferred with DFT's help), but not the only one that was blocked, Au at bilayer silica. For K on graphene it gave a binding 46% (0.46 eV) stronger, and a height just over 7% lower, than those on graphite, against marks of 25% and 7%. It met our marks on 6 bond lengths in graphene's holes (1.2% off on average; 4 are EXAFS fits of N-doped carbon powders) and on adatoms' sites and magnetism (5 of 6 right, but not Co's site). The search can miss a lower path or minimum. A second one, with other random starts and twice the effort, moved 5 of 58 random cases' barriers by over 0.1 eV: one down by 0.4 eV (53%), and four up by 8 to 14%. Another learned potential led DFT to a barrier over 0.1 eV lower in 2 of 27 (by 4 to 5%), and to such a deeper minimum in 1 of 28 (by 7% of its binding). Cells about twice as large moved 10 barriers by 0.05 eV on average (1.5% of their mean, but 45% of the smallest), and their binding energies by up to 7%, though the cases that depend most on the k-mesh weren't among them. In 4 cases VASP, on the same structures, differed by up to 0.02 eV in the barrier (at most 8%) and up to 0.13 eV in the binding energy (29% of that one)."], "members": [{"member": "O in place of one S of the upper face", "note": "In r²SCAN+rVV10 the cell's moment is 2 μB at the upper landing and 0 at the top, so the barrier assumes that the spin changes freely on the way.", "r²SCAN+rVV10": 3.32, "HSE06+rVV10": 3.29, "rev-vdW-DF2": 3.29, "RPBE": 3.55}, {"member": "no defect", "note": "A trap lies on the path, out of which the atom has to climb about 3.7 eV in r²SCAN+rVV10, more than the barrier from above. In r²SCAN+rVV10 the cell's moment is 4 μB at the upper landing and 0 at the top, so the barrier assumes that the spin changes freely on the way.", "r²SCAN+rVV10": 2.96, "HSE06+rVV10": 2.72, "rev-vdW-DF2": 2.82, "RPBE": 3.27}, {"member": "one S vacancy in the upper face", "r²SCAN+rVV10": 4.94, "HSE06+rVV10": 5.2, "rev-vdW-DF2": 4.7, "RPBE": 4.86}, {"member": "one W vacancy", "note": "From above the atom relaxes as far as it does from below, so no barrier was found on the way in. What holds it back is the depth of its minimum. In r²SCAN+rVV10 the opening holds the atom 10.3 eV more tightly than the perfect sheet does, so getting away costs more than passing.", "r²SCAN+rVV10": 0.0}, {"member": "two S vacancies, one in each face and as close as they can be", "r²SCAN+rVV10": 4.37, "HSE06+rVV10": 4.26, "rev-vdW-DF2": 4.35, "RPBE": 4.64}, {"member": "two neighbouring S vacancies in the upper face", "r²SCAN+rVV10": 4.01, "HSE06+rVV10": 4.08, "rev-vdW-DF2": 3.88, "RPBE": 4.19}, {"member": "a vacancy of one W and three of its S neighbours (cut from the upper face)", "note": "A negative barrier means that those single points put the top's structure under the landing's, so that they show no barrier at that structure. In r²SCAN+rVV10 the opening holds the atom 5.2 eV more tightly than the perfect sheet does, so getting away costs more than passing.", "r²SCAN+rVV10": 0.03, "HSE06+rVV10": 0.07, "rev-vdW-DF2": 0.0, "RPBE": -0.03}, {"member": "two neighbouring empty S columns", "note": "In r²SCAN+rVV10 the cell's moment is 0 μB at the upper landing and 2 at the top, so the barrier assumes that the spin changes freely on the way. In r²SCAN+rVV10 the opening holds the atom 3.2 eV more tightly than the perfect sheet does, so getting away costs more than passing.", "r²SCAN+rVV10": 2.84, "HSE06+rVV10": 2.95, "rev-vdW-DF2": 2.98, "RPBE": 3.05}, {"member": "a vacancy of one W and all its six S neighbours", "note": "In r²SCAN+rVV10 the opening holds the atom 5.4 eV more tightly than the perfect sheet does, so getting away costs more than passing. ", "r²SCAN+rVV10": 0.15, "HSE06+rVV10": 0.01, "rev-vdW-DF2": 0.13, "RPBE": 0.18}], "agreement": {"margin": 0.1, "all methods": {"on_each_member's_sign": {"agree": 6, "disagree": 0, "too_close_to_tell": 2}, "on_each_pair's_order": {"agree": 26, "disagree": 1, "too_close_to_tell": 1}}, "HSE06+rVV10 against r²SCAN+rVV10": {"on_each_member's_sign": {"agree": 6, "disagree": 0, "too_close_to_tell": 2}, "on_each_pair's_order": {"agree": 26, "disagree": 1, "too_close_to_tell": 1}, "mean_difference": -0.005, "mean_absolute_difference_as_percent_of_the_mean_size": 4.4, "mean_absolute_difference_in_changes_between_members_as_percent_of_their_mean_size": 9.0}, "rev-vdW-DF2 against r²SCAN+rVV10": {"on_each_member's_sign": {"agree": 7, "disagree": 0, "too_close_to_tell": 1}, "on_each_pair's_order": {"agree": 27, "disagree": 1}, "mean_difference": -0.0588, "mean_absolute_difference_as_percent_of_the_mean_size": 3.3, "mean_absolute_difference_in_changes_between_members_as_percent_of_their_mean_size": 6.0}, "RPBE against r²SCAN+rVV10": {"on_each_member's_sign": {"agree": 7, "disagree": 0, "too_close_to_tell": 1}, "on_each_pair's_order": {"agree": 28, "disagree": 0}, "mean_difference": 0.136, "mean_absolute_difference_as_percent_of_the_mean_size": 6.1, "mean_absolute_difference_in_changes_between_members_as_percent_of_their_mean_size": 8.4}}}, {"quantity": "the atom's binding energy in the deepest minimum that was found at the opening with the sheet's atoms in their places, from the free atom (positive where it binds), in eV", "methods_and_checks": ["Plane-wave PAW DFT in our DFT code, on a neutral, free-standing sheet. r²SCAN+rVV10 (in TaS₂ and NbS₂, rev-vdW-DF2) relaxed the minima and paths, which the learned potential PET-MAD-S 1.6 proposed, and the other functionals are single points at its structures. The barriers are unchecked, as we found no measured one for a metal's passage through a known opening. Against related measurements, mostly on supported sheets or bulk crystals, r²SCAN+rVV10 missed two of our marks. Taking a top under the free atom's energy plus 0.3 eV as passable, it gave 4 of 5 reported outcomes (3 of them inferred with DFT's help), but not the only one that was blocked, Au at bilayer silica. For K on graphene it gave a binding 46% (0.46 eV) stronger, and a height just over 7% lower, than those on graphite, against marks of 25% and 7%. It met our marks on 6 bond lengths in graphene's holes (1.2% off on average; 4 are EXAFS fits of N-doped carbon powders) and on adatoms' sites and magnetism (5 of 6 right, but not Co's site). The search can miss a lower path or minimum. A second one, with other random starts and twice the effort, moved 5 of 58 random cases' barriers by over 0.1 eV: one down by 0.4 eV (53%), and four up by 8 to 14%. Another learned potential led DFT to a barrier over 0.1 eV lower in 2 of 27 (by 4 to 5%), and to such a deeper minimum in 1 of 28 (by 7% of its binding). Cells about twice as large moved 10 barriers by 0.05 eV on average (1.5% of their mean, but 45% of the smallest), and their binding energies by up to 7%, though the cases that depend most on the k-mesh weren't among them. In 4 cases VASP, on the same structures, differed by up to 0.02 eV in the barrier (at most 8%) and up to 0.13 eV in the binding energy (29% of that one)."], "members": [{"member": "O in place of one S of the upper face", "r²SCAN+rVV10": 2.73, "HSE06+rVV10": 2.7, "rev-vdW-DF2": 3.12, "RPBE": 2.3}, {"member": "no defect", "note": "In r²SCAN+rVV10 a minimum with an atom of the sheet out of its place lies 0.82 eV deeper.", "r²SCAN+rVV10": 1.87, "HSE06+rVV10": 1.65, "rev-vdW-DF2": 2.16, "RPBE": 1.54}, {"member": "one S vacancy in the upper face", "r²SCAN+rVV10": 4.84, "HSE06+rVV10": 4.75, "rev-vdW-DF2": 5.21, "RPBE": 4.42}, {"member": "one W vacancy", "r²SCAN+rVV10": 12.21, "HSE06+rVV10": 12.48, "rev-vdW-DF2": 12.23, "RPBE": 11.35}, {"member": "two S vacancies, one in each face and as close as they can be", "r²SCAN+rVV10": 4.42, "HSE06+rVV10": 4.38, "rev-vdW-DF2": 4.81, "RPBE": 4.03}, {"member": "two neighbouring S vacancies in the upper face", "r²SCAN+rVV10": 4.99, "HSE06+rVV10": 4.86, "rev-vdW-DF2": 5.39, "RPBE": 4.63}, {"member": "a vacancy of one W and three of its S neighbours (cut from the upper face)", "r²SCAN+rVV10": 7.04, "HSE06+rVV10": 6.95, "rev-vdW-DF2": 7.36, "RPBE": 6.74}, {"member": "two neighbouring empty S columns", "r²SCAN+rVV10": 5.11, "HSE06+rVV10": 5.04, "rev-vdW-DF2": 5.49, "RPBE": 4.7}, {"member": "a vacancy of one W and all its six S neighbours", "r²SCAN+rVV10": 7.23, "HSE06+rVV10": 7.1, "rev-vdW-DF2": 7.63, "RPBE": 7.08}], "agreement": {"margin": 0.1, "all methods": {"on_each_member's_sign": {"agree": 9, "disagree": 0}, "on_each_pair's_order": {"agree": 35, "disagree": 0, "too_close_to_tell": 1}}, "HSE06+rVV10 against r²SCAN+rVV10": {"on_each_member's_sign": {"agree": 9, "disagree": 0}, "on_each_pair's_order": {"agree": 36, "disagree": 0}, "mean_difference": -0.0589, "mean_absolute_difference_as_percent_of_the_mean_size": 2.1, "mean_absolute_difference_in_changes_between_members_as_percent_of_their_mean_size": 4.1}, "rev-vdW-DF2 against r²SCAN+rVV10": {"on_each_member's_sign": {"agree": 9, "disagree": 0}, "on_each_pair's_order": {"agree": 35, "disagree": 0, "too_close_to_tell": 1}, "mean_difference": 0.329, "mean_absolute_difference_as_percent_of_the_mean_size": 5.9, "mean_absolute_difference_in_changes_between_members_as_percent_of_their_mean_size": 3.3}, "RPBE against r²SCAN+rVV10": {"on_each_member's_sign": {"agree": 9, "disagree": 0}, "on_each_pair's_order": {"agree": 35, "disagree": 0, "too_close_to_tell": 1}, "mean_difference": -0.406, "mean_absolute_difference_as_percent_of_the_mean_size": 7.2, "mean_absolute_difference_in_changes_between_members_as_percent_of_their_mean_size": 5.7}}}]}